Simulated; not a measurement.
{"formula": "Zn2MnSbO6", "space_group": "P1", "property": "magnetic ordering temperature, exchange couplings and magnons", "method": {"name": "r²SCAN+U (U = 1.7 eV on Mn) fit to collinear orders' energies, with a classical Monte Carlo", "program": "The DFT code and UppASD 6.0.2", "known_error": "On oxides and fluorides with a U it was mostly too low, and came within a quarter of the measured ordering temperature for 7 of 9 in our first test but only 1 of 11 in a second, where it gave 0.1 to 2 times the measured one, and it was far too high for a ferromagnetic iodide."}, "notes": ["The couplings are from the energies of collinear orders, with the relaxed crystal held. 40 runs were made, in cells of up to 40 atoms. The k-meshes have 24 to 60 points.", "The magnons are from linear spin-wave theory without anisotropy.", "The Curie–Weiss temperature is much rougher than an ordering temperature, and can have the wrong sign where couplings compete.", "A coupling's neighbours are the number of such pairs that an atom of its first site has, on average.", "With the same couplings, quantum spins S would have mean-field and Curie–Weiss temperatures (S + 1)/S times as large as these classical ones.", "With a U the couplings and magnons may still be too strong. Classical spins order too low, which can hide that in the temperature.", "The values leave out spin–orbit coupling.", "The remaining notes are on the crystal's structure and ground state.", "In our tests on oxides, the gap in r²SCAN with a U missed measured ones by 0.5 eV on average, and was about as often too wide as too narrow.", "r²SCAN+U can choose the wrong magnetic order, or give one to a crystal that really has none."], "structure": {"cell": {"a": 5.074, "b": 5.203, "c": 5.343, "alpha": 63.14, "beta": 89.91, "gamma": 62.11}, "sites": [["Zn", "1a", 0, 0, 0], ["Zn", "1a", 0.4829, 0.0186, 0.4925], ["Mn", "1a", 0.267, 0.4602, 0.8409], ["Sb", "1a", 0.7694, 0.4551, 0.3479], ["O", "1a", 0.046, 0.2935, 0.1195], ["O", "1a", 0.1568, 0.2933, 0.6281], ["O", "1a", 0.3894, 0.5625, 0.1153], ["O", "1a", 0.5261, 0.5789, 0.6158], ["O", "1a", 0.6765, 0.9191, 0.1515], ["O", "1a", 0.8644, 0.9902, 0.6202]], "relaxed_in": "r²SCAN+U (U = 1.7 eV on Mn)", "starting_structure": "a calculated one from the Alexandria database"}, "values": {"neel_temperature_K": 13, "mean_field_temperature_K": 20, "curie_weiss_temperature_K": -2.3, "model_keeps_the_order": true, "magnon_bandwidth_meV": 3.5, "fastest_magnon_speed_km_per_s": 1.2, "slowest_magnon_speed_km_per_s": 0.24, "mean_spins_with_what_they_induce_μB": {"Mn": 4.0}, "chief_couplings": [{"pair": "Mn–Mn", "distance_Å": 5.07, "neighbours": 2, "spins": "parallel", "J_meV": 0.32}, {"pair": "Mn–Mn", "distance_Å": 5.2, "neighbours": 2, "spins": "opposed", "J_meV": -0.13}, {"pair": "Mn–Mn", "distance_Å": 5.3, "neighbours": 2, "spins": "opposed", "J_meV": -1.1}, {"pair": "Mn–Mn", "distance_Å": 5.34, "neighbours": 2, "spins": "parallel", "J_meV": 0.67}, {"pair": "Mn–Mn", "distance_Å": 5.52, "neighbours": 2, "spins": "opposed", "J_meV": 0.42}, {"pair": "Mn–Mn", "distance_Å": 5.62, "neighbours": 2, "spins": "opposed", "J_meV": -0.58}, {"pair": "Mn–Mn", "distance_Å": 7.37, "neighbours": 2, "spins": "parallel", "J_meV": 0.09}, {"pair": "Mn–Mn", "distance_Å": 7.94, "neighbours": 2, "spins": "parallel", "J_meV": 0.05}, {"pair": "Mn–Mn", "distance_Å": 8.8, "neighbours": 2, "spins": "opposed", "J_meV": -0.06}, {"pair": "Mn–Mn", "distance_Å": 8.98, "neighbours": 2, "spins": "opposed", "J_meV": 0.03}]}, "ground_state": {"method": "r²SCAN+U", "program": "dft", "energy_above_hull_meV_per_atom": 41, "magnetic_order": "antiferromagnetic"}, "notes_on_the_results": {"notes": ["They are fitted to E = −Σ J e·e over pairs of unit vectors, so a positive J favours parallel spins. There are 16 couplings, out to 9.2 Å, which take in those of longer bonds. Of the couplings, 6 are too small to tell from none, and taken as none. The fit misses the energies by 0.01 meV per spin, where those energies span 4.4 meV per spin.", "All of one atom's couplings add up to: Mn +5.10 meV. In such a sum each counts as positive where it favours this order. In the model, parallel spins lie 2.9 meV per spin above this order, with the structure held.", "In the model this order is stable against every small turn, so no spiral, canting or other order lies lower."]}, "run_times": {"this_property": ["r²SCAN+U single point, 40 runs (spin-polarised): from 12 s (20 atoms, 48 k-points) to 52 s (40 atoms, 3×3×3 k-mesh) on 16 vCPUs (AMD EPYC), summing to 18 min.", "UppASD, classical Heisenberg Monte Carlo temperature scan with the model's ground state and spin waves (2 spins and 20 couplings per cell, supercells of some thousands of spins): 15 s on 16 vCPUs (Intel Xeon).", "Together these used 4.9 vCPU-hours."]}}